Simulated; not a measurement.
{"formula": "MnNiSb", "space_group": "F-43m", "property": "relaxed structure and ground state", "method": {"name": "rev-vdW-DF2", "program": "VASP 6.6.1", "in_general": "The crystal is relaxed with density functional theory in VASP, a plane-wave PAW code, using rev-vdW-DF2, a nonlocal van der Waals functional, with spin. DFT starts from a learned potential's guess (PET-MAD or PET-OMat) where that lies near the starting structure, and from the starting structure too where the guess goes far. A few collinear magnetic orders are tried wherever a moment survives, and the relaxation keeps the starting symmetry unless such an order lowers it. All this is at 0 K, for perfectly ordered crystals, without zero-point energy, spin–orbit coupling or a Hubbard U. VASP gives the energies, forces and stresses, and our own optimiser moves the atoms and the cell, with the stress corrected for the finite cutoff.", "caveats": ["This functional's exchange is a GGA's, which makes a magnetic insulator's gap far too narrow, or closes it. In our test rev-vdW-DF2 gave NiCl₂ 1.0 eV, where HSE06 gave 4.2."]}, "notes": ["This functional's exchange is a GGA's, which makes a magnetic insulator's gap far too narrow, or closes it. In our test rev-vdW-DF2 gave NiCl₂ 1.0 eV, where HSE06 gave 4.2."], "values": {"volume_Å3_per_atom": 16.9, "density_g_per_cm3": 7.71, "formation_energy_eV_per_atom": -0.161, "band_gap_eV": 0.0, "magnetic_order": "ferromagnetic", "net_spin_moment_μB_per_formula_unit": 4.0, "largest_atomic_spin_moment_μB": 3.58}, "structure": {"cell": {"a": 5.875}, "sites": [["Mn", "4a", 0, 0, 0], ["Ni", "4c", 0.25, 0.25, 0.25], ["Sb", "4b", 0.5, 0.5, 0.5]], "relaxed_in": "rev-vdW-DF2", "starting_structure": "a measured one from the Crystallography Open Database", "before_relaxation": {"space_group": "F-43m", "cell": {"a": 5.927}, "sites": [["Mn", "4a", 0, 0, 0], ["Ni", "4c", 0.25, 0.25, 0.25], ["Sb", "4b", 0.5, 0.5, 0.5]]}}, "measured": ["Measured at an unlisted temperature: a = 5.927 Å (Otto et al., Journal of Physics: Condensed Matter 1, 2341, 1989; COD 1538915). The relaxed volume is 2.6% smaller."], "notes_on_the_results": {"notes": ["Relaxed MnNiSb: space group F-43m, 3 atoms in the primitive cell, 16.90 Å³ per atom, 7.71 g/cm³", "Neighbours: Mn has 4 Ni at 2.54 Å and 6 Sb at 2.94 Å. Ni has 4 Mn at 2.54 Å and 4 Sb at 2.54 Å. Sb has 4 Ni at 2.54 Å and 6 Mn at 2.94 Å.", "Formation energy: −0.161 eV per atom, from antiferromagnetic γ-Mn (space group I4/mmm, not its usual form), ferromagnetic fcc Ni (space group Fm-3m) and rhombohedral Sb (space group R-3m).", "Magnetism: ferromagnetic, with a net moment of 4.00 μB per formula unit (μ₀M = 0.920 T). The moments within atomic spheres, whose radii are about 0.4 of each atom's shortest bond and so grow with it, are Mn 3.58, Ni 0.29, Sb −0.04 μB.", "This is the lowest state found from five collinear starts. On the structure relaxed from parallel spins, rougher runs with fewer k-points give the states these energies in meV per Mn, by the share of Mn–Mn pairs that are opposed: parallel, 0; 1/4 at 4.16 Å and half at 5.88 Å, +94; 2/3 at 4.16 Å and none at 5.88 Å, +184; 2/3 at 4.16 Å and 1/3 at 5.88 Å, +209. With each relaxed and with the full k-points, the best other state of short period lies 176 meV per Mn higher. An order that turns over less often, as with two layers up and two down, or unevenly, as with one spin in four, lies closer to parallel spins, at +94 meV per Mn in the rougher runs, but isn't counted as the best other state. The list leaves out further states, from +225 up.", "Band gap (rev-vdW-DF2): none, so it is a metal. The density of states at the Fermi level, averaged over about 0.1 eV, is 0.25 per eV per atom. Its spin polarisation is 100%, in favour of the majority spin. It is a half-metal: the minority spin has a gap of 0.51 eV, with the Fermi level 0.24 eV above the gap's lower edge."]}, "run_times": {"this_calculation": ["VASP, rev-vdW-DF2 single point, 7 runs (spin-polarised): from 23 s (3 atoms, 5×5×5 k-mesh, light settings) to 8.2 min (12 atoms, 128 k-points, light settings) on 16 vCPUs, summing to 22 min.", "The learned potential PET-OMat, finite-difference Hessian to precondition DFT's relaxation, 3 runs: from 8 s to 14 s (both of those: 3 atoms) on 4 vCPUs (Intel Xeon), summing to 31 s.", "VASP, rev-vdW-DF2 relaxation, 3 runs (spin-polarised): from 81 s (3 atoms, 7×7×7 k-mesh, 2 steps) to 5.1 min (6 atoms, 245 k-points, 3 steps) on 16 vCPUs (AMD EPYC), summing to 9.1 min.", "VASP, rev-vdW-DF2 single point with band energies (3 atoms, 13×13×13 k-mesh, bands at 141 k-points, spin-polarised): 93 s on 16 vCPUs (Intel Xeon).", "Together these used 8.8 vCPU-hours."]}}